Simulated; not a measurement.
{"formula": "Sr2PaScAs4", "space_group": "P2/m", "property": "spin–orbit splittings at the band edges", "method": {"name": "r²SCAN with spin–orbit coupling", "program": "dft", "known_error": "In our tests on 11 semiconductors with no atom heavier than tellurium, r²SCAN's split-off energies were typically 5% under the measured ones (in Carrier and Wei, arXiv:cond-mat/0403409), while its gaps are usually too narrow, and its spin splittings have had only one test against measurement (Sakano et al., arXiv:1205.3005)."}, "notes": ["The bands, and so the gap, were made self-consistent with spin–orbit coupling, with no atom moved.", "The crystal has an inversion, which with time reversal keeps every level twofold, so no band's spins are split.", "The remaining notes are on the crystal's structure and ground state.", "Few compounds of Pa have been made, so a missing competing phase is likelier than usual."], "caution": "The crystal's structure or ground state is in some doubt; see the notes after the results.", "structure": {"cell": {"a": 7.135, "b": 4.2, "c": 7.441, "beta": 108.83}, "sites": [["Sr", "1a", 0, 0, 0], ["Sr", "1e", 0.5, 0.5, 0], ["Pa", "1f", 0, 0.5, 0.5], ["Sc", "1g", 0.5, 0, 0.5], ["As", "2m", 0.2411, 0, 0.7156], ["As", "2n", 0.2625, 0.5, 0.2875]], "relaxed_in": "r²SCAN+rVV10", "starting_structure": "a calculated one from the Alexandria database"}, "values": {"r²SCAN_gap_without_the_coupling_eV": 0.59, "r²SCAN_gap_with_the_coupling_eV": 0.55, "valence_top_at": "Γ", "conduction_bottom_at": "Γ", "valence_spin_splitting_meV": 0, "valence_spin_splitting_coefficient_α_eV_Å": 0, "conduction_spin_splitting_meV": 0, "conduction_spin_splitting_coefficient_α_eV_Å": 0}, "ground_state": {"method": "r²SCAN+rVV10", "program": "dft", "energy_above_hull_meV_per_atom": 32, "magnetic_order": "none"}, "notes_on_the_results": {"notes": ["Without the coupling, neither edge is a threefold level that lies clear of the other bands, so no split-off energy is given.", "The remaining notes are on the crystal's structure and ground state.", "At its size, the gap in r²SCAN+rVV10 is typically 20 to 40% too narrow, by our tests, and can be under half the real one."]}, "run_times": {"this_property": ["r²SCAN single point, 2 runs (8 atoms): 14 s (48 k-points) and 29 s (200 k-points) on 4 vCPUs (Intel Xeon).", "r²SCAN single point with band energies (8 atoms, 120 k-points, bands at 184 k-points): 10 s on 16 vCPUs (Intel Xeon).", "r²SCAN single point with band energies (8 atoms, 120 k-points, bands at 36 k-points): 31 s on 4 vCPUs (Intel Xeon).", "r²SCAN+SOC single point with band energies (8 atoms, 80 k-points, with a search for the band edges over many further k-points): 16 s on 16 vCPUs (Intel Xeon).", "Together these used 12 vCPU-minutes."]}}